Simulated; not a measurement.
{"formula": "Cr3CoN", "space_group": "Cmcm", "property": "plasma frequency and Fermi velocity", "method": {"name": "r²SCAN", "program": "The DFT code and BoltzTraP2 26.3.1", "known_error": "In our tests on 28 metals, its plasma frequencies missed the measured ones by 13% in the median and were mostly too high, most of all in the magnets Fe and FeSn, at 1.7 and 2.6 times the measured."}, "notes": ["BoltzTraP2 interpolated the bands from 718 irreducible k-points. The sums over the Fermi surface are at 300 K, without spin–orbit coupling. The plasma frequency is Drude's, unscreened. All electrons are taken to have one mean free path λ, which isn't calculated. Correlations that make electrons heavier are left out.", "These are the figures of the magnetic order that is given, and can change much with that order.", "The remaining notes are on the crystal's structure and ground state.", "r²SCAN can give a metal moments that are too large, or that the real one lacks, and can choose the wrong order.", "r²SCAN puts the magnetic metals Cr, Fe and Co too low in energy beside many of their compounds, so this crystal's energy above the hull may be too high."], "caution": "The crystal's structure or ground state is in some doubt; see the notes after the results.", "values": {"plasma_frequency_eV": 1.56, "rms_fermi_velocity_1e5_m_per_s": 1.25, "resistivity_times_mean_free_path_1e-16_ohm_m2": 28.2, "lowest_plasma_frequency_eV": 1.21, "highest_plasma_frequency_eV": 2.01, "resistivity_times_mean_free_path_along_best_axis_1e-16_ohm_m2": 19.3, "resistivity_times_mean_free_path_along_worst_axis_1e-16_ohm_m2": 39.0}, "structure": {"cell": {"a": 2.724, "b": 10.288, "c": 7.872}, "sites": [["Cr", "4c", 0, 0.0292, 0.25], ["Cr", "8f", 0, 0.361, 0.0343], ["Co", "4c", 0, 0.7482, 0.25], ["N", "4a", 0, 0, 0]], "relaxed_in": "r²SCAN", "starting_structure": "a calculated one from the Alexandria database"}, "ground_state": {"method": "r²SCAN", "program": "dft", "energy_above_hull_meV_per_atom": 238, "magnetic_order": "antiferromagnetic"}, "notes_on_the_results": {"notes": ["The plasma frequency is 2.01 eV along c, 1.34 along a and 1.21 along b, with a root mean square of 1.56. On their own k-mesh, these sums have 0.65 states per eV and atom at the Fermi level.", "The resistivity times λ is 19.3 × 10⁻¹⁶ Ω m² along c, 34.5 along a and 39.0 along b, with a harmonic mean of 28.2.", "The remaining notes are on the crystal's structure and ground state.", "Another structure of this formula, one built by analogy with a form of Cr₃IrN, in space group P-4m2, lies 20 meV per atom below the crystal.", "In its magnetic order, a distortion strains the crystal by up to 0.6% and shifts atoms by up to 0.05 Å, which is averaged out in the structure that is given."]}, "run_times": {"this_property": ["r²SCAN single point with band energies, 6 runs (20 atoms, 384 k-points, spin-polarised): from 48 s (bands at 108 k-points) to 84 s (bands at 359 k-points) on 16 vCPUs (AMD EPYC), summing to 6.5 min.", "BoltzTraP2, band interpolation and Boltzmann transport, 3 runs (20 atoms, 24 bands): from 5 s (108 irreducible k-points) to 9 s (718 irreducible k-points) on 4 vCPUs (AMD EPYC), summing to 21 s.", "Together these used 1.8 vCPU-hours."]}}